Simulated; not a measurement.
{"formula": "V2Rh9Pt", "space_group": "P4/mmm", "property": "Bader charges", "method": {"name": "r²SCAN, with Bader's analysis of the density", "program": "our DFT code", "known_error": "In our tests on over 100 crystals, our DFT code's and VASP's mean charges of an element differed by 0.01 e in the median, and by about 0.3 e at most, in perchlorates, where our DFT code's match a calculation with all the electrons."}, "notes": ["Sites are numbered by element in the order of the structure's list, and are given only where an element's atoms differ by 0.05 e or more.", "A Bader charge is not an oxidation state: in a salt it's usually smaller, and in an alloy it also counts how the atoms share the space.", "Our own script averages the atoms' charges, and gives any maximum of the density on a bond between two like atoms of a non-metal or metalloid to those atoms.", "Electrons between the atoms, as in an electride, count as an atom's unless the density has a maximum there.", "The values leave out spin–orbit coupling."], "values": {"mean_charges_e": {"V": 1.3, "Rh": -0.25, "Pt": -0.35}, "charges_of_unlike_sites_e": {"Rh1": 0.04, "Rh2": -0.41, "Rh3": -0.37, "Rh4": -0.18}, "mean_basin_volumes_Å3": {"V": 9.0, "Rh": 14.4, "Pt": 16.0}}, "structure": {"cell": {"a": 3.795, "c": 11.395}, "sites": [["V", "2g", 0, 0, 0.3321], ["Rh", "1c", 0.5, 0.5, 0], ["Rh", "2e", 0, 0.5, 0.5], ["Rh", "2h", 0.5, 0.5, 0.3365], ["Rh", "4i", 0, 0.5, 0.1747], ["Pt", "1a", 0, 0, 0]], "relaxed_in": "r²SCAN", "starting_structure": "a calculated one from the Alexandria database"}, "ground_state": {"method": "r²SCAN", "program": "our DFT code", "energy_above_hull_meV_per_atom": 17, "magnetic_order": "none"}, "run_times": {"this_property": ["Our DFT code, r²SCAN single point with Bader charges (12 atoms, 486 k-points): 26 s on 4 vCPUs (AMD EPYC)."]}}